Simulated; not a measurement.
{"formula": "Sb2OSe2", "space_group": "C2/m", "property": "electronic permittivity and Born charges", "method": {"name": "HSE06 perturbation theory, with the ions held, on the structure from r²SCAN+rVV10", "program": "dft", "known_error": "In our tests of HSE06 on 19 crystals without moments, the electronic permittivity was typically 2% from the measured one, and at worst 35% too low."}, "notes": ["The indices and the reflectance, at normal incidence, hold well below the gap and above the vibrations, and the polarisability is by Clausius and Mossotti's relation. A single permittivity is a mean over directions, and the single index and the reflectance follow from the mean electronic permittivity. The principal indices are listed lowest first, and the birefringence is their spread.", "Tensors have x along a and y in the plane of a and b, and a Born tensor is that of the atom at its site's listed position, with a row for each direction of the field. An element's sites are numbered in the structure's order.", "The structure's stability wasn't tested in HSE06.", "The values leave out spin–orbit coupling.", "The remaining notes are on the crystal's structure and ground state.", "Without spin–orbit coupling, a narrow gap in r²SCAN+rVV10 of a compound of Sb, Te, Hg or Tl can be too wide as well as too narrow."], "caution": "Some of these results are doubtful; see the notes after them.", "values": {"electronic_permittivity": 9.64, "refractive_index": 3.11, "principal_refractive_indices": [2.818, 2.973, 3.485], "birefringence": 0.667, "reflectance_below_the_gap": 0.263, "electronic_polarisability_Å3_per_formula_unit": 21.2, "electronic_permittivity_tensor": [[8.37, 0, -0.45], [0, 12.1, 0], [-0.45, 0, 8.4]], "born_charges_e": [{"site": "Sb1", "mean": 4.14, "tensor": [[2.27, 0, -0.14], [0, 7.0, 0], [0.44, 0, 3.15]]}, {"site": "Sb2", "mean": 4.48, "tensor": [[2.66, 0, -0.76], [0, 5.13, 0], [-0.76, 0, 5.64]]}, {"site": "O", "mean": -3.47, "tensor": [[-0.74, 0, 0.48], [0, -5.0, 0], [-0.32, 0, -4.67]]}, {"site": "Se1", "mean": -2.48, "tensor": [[-1.99, 0, 0.09], [0, -3.34, 0], [-0.44, 0, -2.11]]}, {"site": "Se2", "mean": -2.66, "tensor": [[-2.19, 0, 0.33], [0, -3.79, 0], [1.07, 0, -2.01]]}]}, "structure": {"cell": {"a": 11.375, "b": 4.106, "c": 10.528, "beta": 103.53}, "sites": [["Sb", "4i", 0.1144, 0, 0.3786], ["Sb", "4i", 0.2009, 0, 0.8713], ["O", "4i", 0.2587, 0, 0.0677], ["Se", "4i", 0.3462, 0, 0.413], ["Se", "4i", 0.413, 0, 0.8119]], "relaxed_in": "r²SCAN+rVV10", "starting_structure": "a calculated one, made by putting other elements into a structure from the Materials Project or the Crystallography Open Database and relaxing it with the learned potential PET-OMat"}, "ground_state": {"method": "r²SCAN+rVV10", "program": "dft", "energy_above_hull_meV_per_atom": 6, "magnetic_order": "none"}, "notes_on_the_results": {"notes": ["Those differ slightly, which adds to the error of any difference between the runs, and can by itself fail a check.", "The field's first k-mesh was too coarse, so HSE06's response is from a finer one.", "Light that passes straight through the layers has indices of 2.930 and 3.485, which differ by 0.555.", "Where the gap without exact exchange is narrow or closed, as it is here, HSE06's electronic permittivity can be far off."]}, "run_times": {"this_property": ["HSE06 single point (10 atoms, 36 k-points): 20 s on 16 vCPUs (Intel Xeon).", "HSE06 DFPT permittivity and Born charges with their ground state (10 atoms, 36 k-points): 9.4 min on 32 vCPUs (Intel Xeon).", "r²SCAN DFPT permittivity and Born charges with their ground state (10 atoms, 36 k-points): 50 s on 16 vCPUs (AMD EPYC).", "r²SCAN DFPT permittivity and Born charges with their ground state (10 atoms, 96 k-points, further k-points of its own for the field's response): 49 s on 16 vCPUs (AMD EPYC).", "HSE06 DFPT permittivity and Born charges with their ground state (10 atoms, 150 k-points, further k-points of its own for the field's response): 5.9 min on 32 vCPUs (Intel Xeon).", "Together these used 8.7 vCPU-hours."]}}